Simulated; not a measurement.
{"material": "amorphous SiO₂/largely crystalline HfO₂ with an oxide layer of 50% B and 50% Ra", "family": "dipole layers between amorphous silica and largely crystalline hafnia", "design": {"dopant": "Ra", "codopant": "B", "share": 50}, "added_cations_1e14_per_cm2": {"B": 3.63, "Ra": 3.63}, "method": "Learned potentials made this structure. NEP89 quenched the two films, and PET-MAD relaxed them, and then, with every mass set to 25 u, melted the middle of the stack at 5000 K, held it at 3200 K for 4.5 ps, cooled it to 1400 K in 9 ps and then to 100 K, and relaxed it. r²SCAN at 500 eV (PAW, Γ point, dipole correction) then relaxed it for up to 12 steps, towards 0.12 eV/Å. Atoms tagged 0 stayed where the potentials put them, and those tagged 2 moved as one body. The undoped stacks' and crystalline oxides' values were calculated beforehand in the DFT code, with the same PAW files. A threshold shift is the vacuum step of a blank, which is the same stack with a layer of HfO₂, less this stack's.", "check_against_measurements": "This method missed its check: for six elements, differences between mean shifts were 0.32 V off, where 0.25 was allowed and predicting no change gives 0.44. That supports a large change's direction, and not its size. The other quantities are unchecked. No measured shift was compared for B. No measured shift was compared for Ra.", "limits": "There is no silicon channel, gate metal or fixed charge, and the layer was put at the interface by hand. The potentials have no explicit long-range electrostatics. PET-MAD's energies favour large dipoles more than r²SCAN's do, so it probably exaggerates differences between layers. The slab's free faces can set its gap. The melt's height is fixed by an assumed volume for each oxide, which the added thickness mostly repeats.", "note": "This is one small glass. Its step scatters from glass to glass by 0.6 to 1.2 V, depending on the layer, so only the mean of many is a prediction. A state's shares are as the DFT code divides it among the atoms, and another division would give other shares.", "zero_of_the_shifts": "The blank only adds HfO₂ to HfO₂, which should shift nothing, yet its vacuum step lies 0.26 ± 0.05 V from that of the stack with no layer, for an unknown cause. So the zero of these shifts is unsure by about that much, and those from the blank were mostly more negative than the measured ones.", "threshold_shift_of_all_cells_V": {"mean": -0.933, "standard_error": 0.08, "cells": 128, "mean_from_the_stack_with_no_layer": -0.669}, "r2SCAN": {"vacuum_step_hafnia_less_silica_eV": -0.691, "slab_gap_eV": 3.573, "highest_filled_state_shares": {"Si": 0.01, "O": 0.91, "Hf": 0.01, "B": 0.03, "Ra": 0.04}, "lowest_empty_state_shares": {"Si": 0.0, "O": 0.49, "Hf": 0.51, "B": 0.0, "Ra": 0.0}, "threshold_shift_V": -0.469, "largest_force_left_eV_per_angstrom": 0.434, "dopants": {"B": {"effective_coordination_number": 2.93, "oxygen_bond_angstrom": 1.374, "share_of_its_oxygens_on_Si": 0.08, "share_of_its_oxygens_on_Hf": 0.83}, "Ra": {"effective_coordination_number": 6.28, "oxygen_bond_angstrom": 2.813, "share_of_its_oxygens_on_Si": 0.23, "share_of_its_oxygens_on_Hf": 0.73}}, "Si_O_Si_bridges": 46, "oxygens_on_one_Si": 4, "O_O_bonds": 0}, "structure_from_the_learned_potentials": {"cell_angstrom": [10.5, 10.5, 30.0], "elements": "Si Si O O Si O Si O Si Si O O O O O O Si O O Si O O Si O O O O O Si O O O O Si O O Si Si O O Si O Si Si O O Si Si O O O O O O Si O O O O O O O Si O O Si O Si Si O O Si O O O O O O Hf O Hf O O O Hf O O O O O O O Hf O O Hf O O O Hf O Hf Hf Hf Hf O Hf O Hf Hf O Hf O O O O O Hf O O Hf Hf O O Hf Hf O O O O O O O O O Hf Hf O O O Hf O Hf Hf O O B Ra O O O O O B Ra O B O B Ra Ra O", "tags": "010100001110000111011110010011111110011000011100010101100011100111101110222111122111211111221222111121221221211221212112212121111211122211211112111111111111111111", "positions_angstrom": [[4.026, 0.804, 6.28], [8.076, 3.7, 11.985], [7.85, 9.579, 5.434], [7.731, 6.62, 9.986], [6.425, 9.243, 6.192], [7.815, 1.216, 8.648], [9.622, 6.257, 6.109], [5.628, 2.714, 8.927], [4.733, 7.902, 10.75], [2.779, 2.53, 10.744], [2.243, 3.183, 20.292], [0.784, 2.546, 5.589], [5.471, 4.987, 5.64], [0.204, 5.222, 5.409], [9.85, 6.064, 7.728], [5.301, 7.63, 9.263], [6.818, 1.966, 9.736], [1.818, 10.065, 9.827], [6.724, 6.075, 7.701], [6.354, 6.409, 9.167], [10.485, 4.339, 9.862], [3.577, 3.868, 10.353], [0.481, 4.207, 11.398], [9.876, 7.841, 5.762], [8.093, 5.905, 5.6], [4.372, 9.448, 10.935], [2.8, 4.302, 5.528], [1.184, 4.244, 7.602], [7.465, 6.717, 11.574], [6.107, 0.949, 10.767], [1.414, 6.409, 9.364], [2.191, 2.029, 9.339], [7.517, 2.592, 13.056], [4.72, 4.025, 9.212], [5.657, 5.143, 9.871], [3.598, 0.368, 7.813], [8.024, 10.09, 8.557], [1.883, 6.76, 10.893], [5.999, 7.466, 11.733], [4.524, 2.376, 6.124], [1.084, 0.961, 5.892], [5.212, 10.276, 5.808], [9.383, 9.387, 6.004], [8.62, 9.373, 11.472], [9.683, 3.778, 12.226], [3.693, 1.473, 11.484], [1.238, 4.073, 5.99], [2.177, 0.593, 8.602], [4.113, 4.438, 7.781], [5.092, 0.023, 13.196], [6.049, 7.687, 5.793], [3.484, 6.91, 11.014], [2.629, 0.649, 5.411], [7.969, 9.395, 10.006], [8.022, 1.086, 13.462], [6.734, 9.429, 7.794], [9.28, 9.691, 7.609], [1.032, 0.646, 7.48], [7.698, 3.089, 10.535], [1.507, 2.937, 11.732], [1.336, 8.142, 11.543], [10.432, 10.447, 5.311], [4.257, 4.004, 6.223], [7.762, 10.299, 12.49], [7.618, 5.244, 12.213], [1.178, 9.749, 11.309], [10.077, 9.958, 11.226], [0.467, 5.274, 8.622], [4.865, 0.346, 11.684], [8.511, 7.855, 12.129], [0.717, 9.65, 17.444], [6.55, 6.152, 6.107], [5.62, 9.86, 23.877], [8.086, 8.441, 22.535], [3.071, 9.984, 23.991], [7.743, 3.167, 20.183], [0.96, 4.542, 16.494], [4.03, 7.959, 17.876], [0.932, 1.614, 13.894], [0.094, 10.011, 24.034], [9.922, 1.437, 23.681], [7.261, 0.744, 14.863], [0.384, 8.22, 22.003], [6.524, 6.59, 16.948], [9.689, 4.774, 23.548], [6.971, 9.638, 16.627], [6.232, 1.027, 18.249], [4.935, 4.595, 15.832], [2.106, 3.137, 14.816], [0.249, 4.784, 21.866], [3.182, 6.641, 23.918], [8.11, 4.589, 22.364], [5.018, 9.802, 17.748], [0.686, 3.1, 23.827], [8.555, 6.467, 24.009], [6.842, 10.045, 22.308], [10.332, 3.191, 14.883], [9.48, 0.884, 19.272], [5.403, 5.083, 21.822], [4.631, 6.106, 17.284], [5.65, 1.385, 22.072], [0.474, 8.32, 19.109], [4.325, 8.323, 23.429], [2.015, 3.096, 22.302], [8.022, 10.225, 18.6], [2.838, 8.35, 22.015], [1.727, 10.047, 22.384], [8.583, 5.33, 18.388], [4.377, 1.137, 23.682], [6.252, 1.949, 20.071], [7.827, 6.412, 20.625], [9.747, 8.116, 23.586], [0.495, 6.527, 23.89], [2.829, 6.623, 20.272], [2.916, 4.888, 22.074], [0.364, 1.44, 21.911], [5.903, 1.827, 24.689], [3.948, 4.746, 20.186], [10.467, 3.602, 19.165], [8.773, 3.047, 24.39], [7.051, 6.415, 22.491], [1.173, 5.243, 18.372], [8.161, 0.957, 22.96], [3.176, 4.898, 18.23], [4.445, 5.024, 23.583], [4.315, 8.055, 19.993], [8.627, 0.731, 16.823], [3.945, 6.67, 15.427], [5.321, 6.189, 19.343], [3.601, 3.101, 23.752], [8.994, 8.413, 18.725], [1.138, 0.563, 15.576], [1.237, 7.13, 17.673], [5.674, 6.853, 23.865], [2.855, 1.232, 22.16], [1.809, 6.551, 22.32], [9.114, 4.731, 20.257], [5.498, 8.32, 21.701], [6.133, 4.38, 24.369], [4.88, 3.182, 19.442], [0.723, 1.574, 19.685], [1.252, 10.008, 20.248], [7.393, 6.942, 18.708], [6.962, 2.894, 23.45], [1.618, 0.103, 12.614], [1.256, 5.568, 11.834], [0.98, 3.697, 15.421], [2.029, 8.42, 15.357], [0.139, 6.355, 19.806], [5.422, 5.832, 13.753], [4.077, 9.964, 19.506], [7.231, 0.121, 20.451], [6.355, 8.68, 18.974], [4.784, 5.602, 14.844], [5.982, 8.408, 14.347], [3.982, 10.178, 16.168], [1.049, 0.377, 16.966], [9.601, 1.062, 13.6], [7.645, 0.207, 16.07], [3.843, 2.358, 16.62], [8.37, 3.434, 16.662], [1.426, 1.418, 17.789]]}, "structure_after_r2SCAN": {"cell_angstrom": [10.5, 10.5, 30.0], "elements": "Si Si O O Si O Si O Si Si O O O O O O Si O O Si O O Si O O O O O Si O O O O Si O O Si Si O O Si O Si Si O O Si Si O O O O O O Si O O O O O O O Si O O Si O Si Si O O Si O O O O O O Hf O Hf O O O Hf O O O O O O O Hf O O Hf O O O Hf O Hf Hf Hf Hf O Hf O Hf Hf O Hf O O O O O Hf O O Hf Hf O O Hf Hf O O O O O O O O O Hf Hf O O O Hf O Hf Hf O O B Ra O O O O O B Ra O B O B Ra Ra O", "tags": "010100001110000111011110010011111110011000011100010101100011100111101110222111122111211111221222111121221221211221212112212121111211122211211112111111111111111111", "positions_angstrom": [[4.026, 0.804, 6.28], [8.13, 3.702, 11.954], [7.85, 9.579, 5.434], [7.716, 6.727, 10.028], [6.425, 9.243, 6.192], [7.815, 1.216, 8.648], [9.622, 6.257, 6.109], [5.628, 2.714, 8.927], [4.759, 7.896, 10.836], [2.817, 2.535, 10.724], [3.171, 3.192, 20.431], [0.784, 2.546, 5.589], [5.471, 4.987, 5.64], [0.204, 5.222, 5.409], [9.85, 6.064, 7.728], [5.33, 7.665, 9.336], [6.818, 1.947, 9.734], [1.866, 10.056, 9.812], [6.724, 6.075, 7.701], [6.38, 6.446, 9.18], [10.497, 4.338, 9.858], [3.599, 3.887, 10.34], [0.519, 4.201, 11.392], [9.876, 7.841, 5.762], [8.093, 5.905, 5.6], [4.384, 9.434, 11.05], [2.8, 4.302, 5.528], [1.184, 4.244, 7.602], [7.456, 6.751, 11.638], [6.129, 0.898, 10.738], [1.438, 6.402, 9.334], [2.217, 2.035, 9.321], [7.678, 2.646, 13.117], [4.745, 4.04, 9.207], [5.687, 5.157, 9.849], [3.598, 0.368, 7.813], [8.024, 10.09, 8.557], [1.909, 6.753, 10.866], [5.954, 7.398, 11.872], [4.524, 2.376, 6.124], [1.084, 0.961, 5.892], [5.212, 10.276, 5.808], [9.383, 9.387, 6.004], [8.696, 9.439, 11.492], [9.717, 3.856, 12.228], [3.751, 1.498, 11.463], [1.238, 4.073, 5.99], [2.177, 0.593, 8.602], [4.113, 4.438, 7.781], [5.204, 0.126, 13.227], [6.049, 7.687, 5.793], [3.508, 6.886, 11.022], [2.629, 0.649, 5.411], [8.021, 9.453, 10.032], [8.351, 1.211, 13.529], [6.734, 9.429, 7.794], [9.28, 9.691, 7.609], [1.032, 0.646, 7.48], [7.732, 3.021, 10.546], [1.548, 2.94, 11.699], [1.363, 8.128, 11.496], [10.432, 10.447, 5.311], [4.257, 4.004, 6.223], [7.976, 10.439, 12.555], [7.593, 5.208, 12.042], [1.266, 9.742, 11.316], [10.168, 9.974, 11.241], [0.467, 5.274, 8.622], [4.909, 0.363, 11.717], [8.495, 7.93, 12.158], [1.427, 9.709, 17.554], [6.55, 6.152, 6.107], [6.46, 9.921, 23.994], [8.925, 8.502, 22.652], [3.91, 10.045, 24.108], [8.577, 3.197, 20.34], [1.642, 4.542, 16.438], [4.814, 8.02, 17.931], [1.316, 1.592, 13.971], [0.933, 10.073, 24.151], [10.761, 1.498, 23.798], [7.734, 0.891, 15.0], [1.216, 8.269, 22.129], [7.349, 6.522, 17.136], [10.528, 4.836, 23.665], [7.744, 9.766, 16.74], [6.945, 1.078, 18.415], [5.812, 4.657, 15.955], [2.632, 3.07, 14.73], [1.08, 4.849, 21.979], [4.021, 6.702, 24.035], [8.949, 4.65, 22.481], [5.795, 9.896, 17.898], [1.525, 3.161, 23.944], [9.394, 6.528, 24.126], [7.681, 10.106, 22.425], [10.872, 3.321, 14.794], [10.322, 0.865, 19.389], [6.23, 5.136, 21.947], [5.395, 6.17, 17.434], [6.489, 1.446, 22.189], [1.252, 8.387, 19.205], [5.164, 8.385, 23.546], [2.854, 3.157, 22.419], [8.803, 10.349, 18.677], [3.677, 8.412, 22.132], [2.566, 10.108, 22.501], [9.562, 5.421, 18.448], [5.216, 1.198, 23.798], [7.041, 2.042, 20.184], [8.633, 6.421, 20.719], [10.586, 8.177, 23.703], [1.334, 6.588, 24.007], [3.686, 6.696, 20.432], [3.755, 4.95, 22.191], [1.202, 1.503, 22.034], [6.742, 1.889, 24.806], [4.675, 4.781, 20.26], [11.361, 3.636, 19.377], [9.612, 3.108, 24.507], [7.89, 6.477, 22.608], [1.782, 5.301, 18.312], [9.0, 1.018, 23.077], [3.829, 5.007, 18.314], [5.284, 5.086, 23.7], [5.169, 8.092, 20.125], [9.199, 1.072, 16.927], [4.987, 6.754, 15.428], [6.095, 6.233, 19.432], [4.44, 3.162, 23.869], [9.769, 8.501, 18.819], [1.65, 0.585, 15.648], [1.957, 7.196, 17.712], [6.513, 6.914, 23.982], [3.694, 1.294, 22.277], [2.648, 6.612, 22.437], [9.941, 4.737, 20.352], [6.345, 8.371, 21.826], [6.972, 4.441, 24.486], [5.76, 3.336, 19.49], [1.533, 1.602, 19.774], [2.081, 10.055, 20.372], [8.249, 7.003, 18.832], [7.802, 2.955, 23.567], [1.796, 0.065, 12.597], [1.302, 5.557, 11.799], [1.56, 3.72, 15.343], [2.888, 8.525, 15.564], [0.985, 6.439, 19.902], [6.958, 6.0, 14.277], [4.861, 9.981, 19.667], [8.036, 0.189, 20.556], [7.143, 8.707, 19.067], [5.943, 5.761, 15.062], [6.582, 8.75, 14.456], [4.753, 10.328, 16.339], [1.689, 0.438, 17.047], [9.931, 1.206, 13.598], [8.274, 0.44, 16.209], [4.423, 2.492, 16.614], [8.678, 4.225, 16.117], [2.157, 1.457, 17.847]]}, "run_times": ["melt and quench of 2 cells with the learned potential PET-MAD, 64 runs (162 atoms): 3,363 to 5,382 s each on 4 vCPUs (AMD EPYC).", "r²SCAN relaxation, 128 runs (162 atoms): 277 to 1,927 s each on 16 vCPUs (AMD EPYC, Intel Xeon).", "HSE06 single point, 4 runs (162 atoms): 402 to 919 s each on 16 vCPUs (AMD EPYC, Intel Xeon)."]}